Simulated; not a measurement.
{"formula": "YGaO3", "space_group": "P6_3/mmc", "property": "infrared spectrum", "method": {"name": "r²SCAN, from the harmonic vibrations at Γ and the Born charges", "program": "dft", "known_error": "In our tests of r²SCAN on 200 measured infrared and Raman lines of 41 crystals, half of the frequencies were within 1.6% and nine in ten within 7%, soft ones worst, but no intensity was compared with a measurement."}, "notes": ["By symmetry, the optical modes are A1g + E1g + 3E2g, seen in Raman spectra alone; 3A2u + 3E1u, seen in infrared spectra alone; and 3B1g + 2B2u + 2E2u, seen in neither.", "Only a few kinds of bond are examined in naming a mode's motion, so it may also stretch others.", "The lines are at their harmonic, transverse frequencies. Stability away from Γ wasn't calculated. Intensities are areas, averaged over directions and for a mole of the formula as it's written. A relative one has the largest as 100, and is null where symmetry forbids the line. Brackets give the direction of the field that is absorbed. Only the main shares of the kinetic energy are given.", "The remaining notes are on the crystal's structure and ground state.", "Another structure of this formula, one from the Materials Project in space group P6_3cm, lies 18 meV per atom below the crystal.", "The gap in r²SCAN is typically 20 to 30% too narrow, by our tests."], "caution": "The crystal's structure or ground state is in some doubt; see the notes after the results.", "structure": {"cell": {"a": 3.52, "c": 11.52}, "sites": [["Y", "2a", 0, 0, 0], ["Ga", "2c", "1/3", "2/3", 0.25], ["O", "2b", 0, 0, 0.25], ["O", "4f", "1/3", "2/3", 0.0871]], "relaxed_in": "r²SCAN", "starting_structure": "a calculated one from the Alexandria database"}, "values": {"infrared_active_lines": 6, "strongest_line_cm-1": 337, "its_intensity_km_per_mol": 2519, "total_intensity_km_per_mol": 3815, "highest_polar_longitudinal_frequency_cm-1": 729, "lines": [{"frequency_cm-1": 105, "symmetry": "E2u", "relative_intensity": null, "raman_active": false, "kinetic_energy": "Y 85%, O 15%"}, {"frequency_cm-1": 114, "symmetry": "E2g", "relative_intensity": null, "raman_active": true, "kinetic_energy": "Ga 91%"}, {"frequency_cm-1": 121, "symmetry": "A2u (∥ c)", "relative_intensity": 18, "raman_active": false, "kinetic_energy": "O 52%, Y 42%"}, {"frequency_cm-1": 143, "symmetry": "E1u (⊥ c)", "relative_intensity": 0, "raman_active": false, "kinetic_energy": "Ga 56%, Y 39%"}, {"frequency_cm-1": 179, "symmetry": "B1g", "relative_intensity": null, "raman_active": false, "kinetic_energy": "Ga 64%, O 36%"}, {"frequency_cm-1": 180, "symmetry": "B2u", "relative_intensity": null, "raman_active": false, "kinetic_energy": "Y 93%"}, {"frequency_cm-1": 337, "symmetry": "E1u (⊥ c)", "relative_intensity": 100, "raman_active": false, "kinetic_energy": "O 77%, Y 15%", "motion": "stretches Ga–O"}, {"frequency_cm-1": 363, "symmetry": "E2g", "relative_intensity": null, "raman_active": true, "kinetic_energy": "O 91%", "motion": "stretches Ga–O"}, {"frequency_cm-1": 372, "symmetry": "E2u", "relative_intensity": null, "raman_active": false, "kinetic_energy": "O 85%, Y 15%"}, {"frequency_cm-1": 390, "symmetry": "A2u (∥ c)", "relative_intensity": 8, "raman_active": false, "kinetic_energy": "Ga 51%, O 36%"}, {"frequency_cm-1": 424, "symmetry": "B1g", "relative_intensity": null, "raman_active": false, "kinetic_energy": "O 81%, Ga 19%"}, {"frequency_cm-1": 430, "symmetry": "E1u (⊥ c)", "relative_intensity": 0, "raman_active": false, "kinetic_energy": "O 95%", "motion": "stretches Ga–O"}, {"frequency_cm-1": 435, "symmetry": "E1g", "relative_intensity": null, "raman_active": true, "kinetic_energy": "O 100%"}, {"frequency_cm-1": 462, "symmetry": "E2g", "relative_intensity": null, "raman_active": true, "kinetic_energy": "O 99%"}, {"frequency_cm-1": 584, "symmetry": "A2u (∥ c)", "relative_intensity": 25, "raman_active": false, "kinetic_energy": "O 89%", "motion": "stretches Ga–O"}, {"frequency_cm-1": 674, "symmetry": "A1g", "relative_intensity": null, "raman_active": true, "kinetic_energy": "O 100%", "motion": "stretches Ga–O"}, {"frequency_cm-1": 675, "symmetry": "B2u", "relative_intensity": null, "raman_active": false, "kinetic_energy": "O 93%", "motion": "stretches Ga–O"}, {"frequency_cm-1": 732, "symmetry": "B1g", "relative_intensity": null, "raman_active": false, "kinetic_energy": "O 83%, Ga 17%", "motion": "stretches Ga–O"}]}, "ground_state": {"method": "r²SCAN", "program": "dft", "energy_above_hull_meV_per_atom": 56, "magnetic_order": "none"}, "notes_on_the_results": {"notes": ["The Born charges, as means over directions and each element's atoms, are 3.84 for Y, 3.07 for Ga and −2.31 for O.", "The remaining notes are on the crystal's structure and ground state.", "Another structure of this formula, one built by analogy in space group Pnma, lies 25 meV per atom below the crystal."]}, "run_times": {"this_property": ["r²SCAN DFPT Γ-point phonons, permittivity and Born charges with their ground state (10 atoms, 98 k-points, further k-points of its own for the field's response): 14 s on 16 vCPUs (AMD EPYC)."]}}